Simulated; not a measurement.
{"formula": "Mn3Pd4Zn", "space_group": "I4/mmm", "property": "orbital make-up of the electronic states", "method": {"name": "r²SCAN, with Löwdin's projections of the states", "program": "our DFT code", "known_error": "In our tests on 61 crystals, our DFT code and VASP agreed within 0.05 eV on a centre and 1 point on a share nine times in ten, but another choice of orbitals often changes a share by 10 to 60% of itself, and typically moves a centre by 0.1 eV, or by 0.3 for an early metal's d and 0.7 for a metal's p."}, "notes": ["Our DFT code projects the states on free atoms' orbitals, made orthogonal by Löwdin's method, and our own script averages over energy, so counts and shares are approximate.", "A shell's centre is the mean energy of the middle 80% of its filled states, over all its element's atoms, and its marks are the means around their 10% and 90% points. Its count includes its share of the bonds, so a formally empty shell has one too.", "In our tests against measurement (in arXiv:1505.05245 and arXiv:2007.11150), r²SCAN put the d states of Zn and Cd 1.6 to 3.2 eV too high.", "Energies are from the Fermi level, and states are counted down to −12 eV, or −17 for Zn 3d. A shell may have gaps between its marks, so its centre is a mean and needn't be a level. Weight in a distant band can pull a mark far out, and the centre too.", "Densities of states are of both spins, and are converged to about 5%, except beside narrow peaks and in dips. Those at the Fermi level are averaged over about 0.1 eV, so beside a steep edge they take in its tail.", "The remaining notes are on the crystal's structure and ground state.", "r²SCAN can give a metal moments that are too large, or that the real one lacks, and can choose the wrong order.", "r²SCAN's large moments on Mn made several metals' volumes over 5% too large in our tests."], "caution": "Some of these results are doubtful; see the notes after them.", "values": {"filled_shells": {"Mn 3d": {"electrons_per_atom": 5.4, "centre_eV": -3.75, "lower_mark_eV": -5.3, "upper_mark_eV": -2.0}, "Pd 4d": {"electrons_per_atom": 9.4, "centre_eV": -3.68, "lower_mark_eV": -5.4, "upper_mark_eV": -2.0}, "Zn 3d": {"electrons_per_atom": 10.0, "centre_eV": -7.66, "lower_mark_eV": -7.8, "upper_mark_eV": -7.0}}, "states_at_the_fermi_level_per_eV_per_atom": 0.14, "mean_states_per_eV_per_atom_in_ranges_from_the_fermi_level": {"−1.5 to 0 eV": 0.26, "−0.3 to 0 eV": 0.12, "0 to 0.3 eV": 0.18, "0 to 1.5 eV": 0.83}, "shares_at_the_fermi_level_percent": {"Mn 3d": 21, "Pd 4d": 14, "the rest": 64}, "states_at_the_fermi_level_per_eV_per_atom_of_its_element": {"Mn 3d": 0.078, "Pd 4d": 0.04, "Zn 3d": 0.002}}, "structure": {"cell": {"a": 4.056, "c": 14.152}, "sites": [["Mn", "2a", 0, 0, 0], ["Mn", "4e", 0, 0, 0.2507], ["Pd", "8g", 0, 0.5, 0.123], ["Zn", "2b", 0, 0, 0.5]], "relaxed_in": "r²SCAN", "starting_structure": "a calculated one from the Alexandria database"}, "ground_state": {"method": "r²SCAN", "program": "our DFT code", "energy_above_hull_meV_per_atom": 5, "magnetic_order": "antiferromagnetic"}, "notes_on_the_results": {"notes": ["Within 1.5 eV of the Fermi level the density of states, per eV and atom and averaged over about 0.1 eV, is highest (1.42) at +1.20 eV. Within 1.5 eV of the Fermi level it is lowest (0.12) at −0.20 eV.", "The rest of the states lies in shells that aren't named, such as most elements' outer s, or in no orbital, as between the atoms. At the Fermi level it is so large that the named shells are a poor description. Most metals' empty p shells aren't projected on, so their neighbours' counts and shares take in part of that weight."]}, "run_times": {"this_property": ["Our DFT code, r²SCAN single point with density of states (16 atoms, 243 k-points, 1,280-point k-mesh for the density of states, spin-polarised): 75 s on 16 vCPUs (AMD EPYC)."]}}